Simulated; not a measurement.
{"formula": "MgFeTiO4", "space_group": "P4_122", "property": "band gap and magnetic moments under pressure", "method": {"name": "r²SCAN+U (U = 2.5 eV on Fe and 1.4 eV on Ti), from cells of slightly less and more volume with the shape and atoms relaxed, at 0 K", "program": "dft", "known_error": "In our tests of r²SCAN on nine mostly stiff crystals without moments, the gap's dE/d ln V was on average 1.0 eV from the measured one and its dE/dP 7 meV per GPa, though a soft crystal's error per GPa can be many times that, and those tests say nothing of a magnet's slopes."}, "notes": ["The remaining notes are on the crystal's structure and ground state.", "In our tests on oxides, the gap in r²SCAN with a U missed measured ones by 0.5 eV on average, and was about as often too wide as too narrow.", "r²SCAN+U can choose the wrong magnetic order, or give one to a crystal that really has none."], "caution": "The crystal's structure or ground state is in some doubt; see the notes after the results.", "values": {"gap_slope_with_pressure_meV_per_GPa": -11.1, "gap_slope_with_log_volume_eV": 1.81, "least_direct_gap_slope_with_log_volume_eV": 2.05, "log_moment_slope_with_log_volume": 0.03, "hydrostatic_bulk_modulus_GPa": 163}, "structure": {"cell": {"a": 6.057, "c": 8.338}, "sites": [["Mg", "4a", 0, 0.2476, 0], ["Fe", "4c", 0.2481, 0.2481, 0.375], ["Ti", "4b", 0.5, 0.2404, 0], ["O", "8d", 0.0315, 0.2641, 0.7518], ["O", "8d", 0.2603, 0.4771, 0.9856]], "relaxed_in": "r²SCAN+U (U = 2.5 eV on Fe and 1.4 eV on Ti)", "starting_structure": "a calculated one from the Open Quantum Materials Database"}, "ground_state": {"method": "r²SCAN+U", "program": "dft", "energy_above_hull_meV_per_atom": 4, "band_gap_eV": 1.87, "magnetic_order": "antiferromagnetic"}, "notes_on_the_results": {"notes": ["With 2% less and more volume (steps of 0.02 in ln V), and the shape and atoms relaxed, in the same magnetic order, the pressure changes by +3.40 and −3.13 GPa, which is a bulk modulus of 163 GPa. Each 1% of volume changes a by 0.28% and c by 0.44%.", "The r²SCAN+U gap changes by −34 meV when squeezed and by +38 meV when stretched, so dE/d ln V is 1.81 eV and dE/dP is −11.1 meV per GPa.", "The least direct gap changes by −39 meV when squeezed and by +43 meV when stretched, so its dE/d ln V is 2.05 eV and its dE/dP is −12.6 meV per GPa.", "The integral of the spin density's size, which is 0.57 μB per atom, changes by −0.07% when squeezed and by +0.07% when stretched, so d ln m/d ln V is 0.03.", "The remaining notes are on the crystal's structure and ground state.", "The lowest calculated mixture of competing phases rests on the fitted energy of Fe, with which that metal's compounds are usually off by 0.1 eV for each of its atoms, and seldom by over 0.3. Alloys and other metal-rich compounds of Fe are left out in r²SCAN+U, and one of them might lower the mixture."]}, "run_times": {"this_property": ["r²SCAN+U relaxation in a fixed cell, 8 runs (56 atoms, 72 k-points, spin-polarised): from 2.3 min (2 steps) to 11 min (7 steps) on 16 vCPUs (AMD EPYC), summing to 41 min.", "r²SCAN+U single point with band energies, 3 runs (56 atoms, 72 k-points, bands at 35 k-points, spin-polarised): 1.8 to 2.9 min each on 16 vCPUs (AMD EPYC), summing to 6.6 min.", "Together these used 13 vCPU-hours."]}}